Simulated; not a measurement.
{"formula": "Mg7SCl12", "space_group": "R-3", "property": "spin–orbit splittings at the band edges", "method": {"name": "r²SCAN with spin–orbit coupling", "program": "dft", "known_error": "In our tests on 11 semiconductors with no atom heavier than tellurium, r²SCAN's split-off energies were typically 5% under the measured ones (in Carrier and Wei, arXiv:cond-mat/0403409), while its gaps are usually too narrow, and its spin splittings have had only one test against measurement (Sakano et al., arXiv:1205.3005)."}, "notes": ["The bands, and so the gap, were made self-consistent with spin–orbit coupling, with no atom moved.", "The crystal has an inversion, which with time reversal keeps every level twofold, so no band's spins are split.", "The remaining notes are on the crystal's structure and ground state.", "The gap of a halide in r²SCAN is typically 25 to 35% too narrow, by our tests."], "structure": {"cell": {"a": 13.079, "c": 8.903}, "sites": [["Mg", "3a", 0, 0, 0], ["Mg", "18f", 0.0485, 0.1814, 0.3303], ["S", "3b", 0, 0, 0.5], ["Cl", "18f", 0.0296, 0.5844, 0.1581], ["Cl", "18f", 0.0497, 0.1705, 0.8303]], "relaxed_in": "r²SCAN", "starting_structure": "a calculated one from the Alexandria database"}, "values": {"r²SCAN_gap_without_the_coupling_eV": 5.69, "r²SCAN_gap_with_the_coupling_eV": 5.68, "valence_top_at": "Γ", "conduction_bottom_at": "Γ", "valence_split_off_energy_eV": 0.084, "valence_spin_splitting_meV": 0, "valence_spin_splitting_coefficient_α_eV_Å": 0, "conduction_spin_splitting_meV": 0, "conduction_spin_splitting_coefficient_α_eV_Å": 0}, "ground_state": {"method": "r²SCAN", "program": "dft", "energy_above_hull_meV_per_atom": 30, "magnetic_order": "none"}, "notes_on_the_results": {"notes": ["Without the coupling, the valence edge at Γ has three levels within 147 meV. With it, the second pair of levels there lies 126 meV lower than the first, and the third 191 meV lower. That fits one threefold level which the crystal field has split, with a split-off energy of 84 meV, though the levels' orbitals weren't examined.", "Without the coupling, the conduction edge isn't a threefold level that lies clear of the other bands, so it gets no split-off energy."]}, "run_times": {"this_property": ["r²SCAN+SOC single point with band energies (20 atoms, 3×3×3 k-mesh, with a search for the band edges over many further k-points): 28 s on 16 vCPUs (Intel Xeon)."]}}